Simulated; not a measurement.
{"formula": "CsRbUCl6", "space_group": "P-31c", "property": "magnetic ground state among collinear orders", "method": {"name": "r²SCAN+U (U = 1 eV on uranium)", "program": "dft", "known_error": "On oxides and halides of Ce and uranium we have tested it on only two measured magnets, which are too few to give its error."}, "notes": ["The moments are spins alone, and a site's is that within a sphere whose radius is about 0.4 of its atom's shortest bond.", "The values with spin–orbit coupling rest on a further run, with no atom moved and the spins started along c. All the others leave it out. A small change in an actinide's spin doesn't show that the coupling matters little.", "The moments on uranium are the spins alone, without the orbital moment, which opposes the spin and is usually as large or larger. The real moments on uranium, and their order, may be quite different, or they may vanish.", "This is the lowest state found from six collinear starts.", "In our tests on UO₂, CeO₂ and CeF₃, the gap in r²SCAN+U was about 1 to 3 eV too narrow (against the measured gaps in Chen and Kaltsoyannis, J. Phys. Chem. C 126, 11426, 2022; Lukens et al., Chemical Science, 2023; and Itoh et al., Journal of Luminescence, 2009).", "With spin–orbit coupling a gap in r²SCAN+U is usually too narrow, so it needn't be nearer the real one than the gap without."], "caution": "Some of these results are doubtful; see the notes after them.", "structure": {"cell": {"a": 8.295, "c": 11.505}, "sites": [["Cs", "2c", "1/3", "2/3", 0.25], ["Rb", "2b", 0, 0, 0], ["U", "2d", "2/3", "1/3", 0.25], ["Cl", "12i", 0.0784, 0.4005, 0.6185]], "relaxed_in": "r²SCAN+U (U = 1 eV on uranium)", "starting_structure": "a calculated one from the Alexandria database"}, "values": {"magnetic_order": "ferromagnetic", "kind_of_order_is_decided_in_this_method": false, "net_moment_μB_per_formula_unit": 2.0, "magnetisation_T": 0.068, "site_moments_μB": {"U": 1.88}, "with_spin_orbit": {"sizes_of_spin_moments_μB": {"U": 1.77}, "net_spin_moment_μB_per_formula_unit": 1.9}, "without_it_on_the_same_k_points": {"sizes_of_spin_moments_μB": {"U": 1.88}, "net_spin_moment_μB_per_formula_unit": 2.0}}, "ground_state": {"method": "r²SCAN+U", "program": "dft", "energy_above_hull_meV_per_atom": 39}, "notes_on_the_results": {"notes": ["The magnetic order is undecided, since the lowest states are too close to rank with confidence. One of them has opposed spins and no net moment, and the values are for another. The spins lie 7.5 Å or more apart and hardly couple, so they would be paramagnetic at all but the lowest temperatures.", "The electrons with a U may settle in several states, and this is the lowest that a search found in this cell."]}}